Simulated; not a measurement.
{"series": "Guests on Te's site in Sb2Te3 (R-3m)", "what_changes": "the guest", "about": "These values are gathered from the members' own records, and the series may have further members that aren't given here. A pair of members is compared in the methods that have both. The methods disagree on it if two put it in opposite orders, each by more than any stated margin, and it's otherwise too close to tell if one is within that margin. Signs are counted likewise. A percentage is null where the mean size is within the margin. Agreement between methods doesn't show that they're right.", "quantities": [{"quantity": "the donor level, at which it stops being positive, in eV below the conduction-band bottom", "methods_and_checks": ["Each member is one guest atom in a supercell at one k-point, corrected for the cell's size, and usually by a larger cell in r²SCAN, which in narrow gaps has four. With VASP its structures were searched for in PBEsol and relaxed in r²SCAN, with rVV10 where that is named. The hybrids HSE06 and DD-RSH-CAM, in our DFT code, start mainly from those and from each other's, and r²SCAN's levels are set against HSE06's band edges, so the three aren't independent. Spin–orbit coupling is left out. Where an element has several sites, members may be on different ones. A value that isn't settled is left out, and the members' own records have further doubts. On 104 measured levels r²SCAN was 14% of the gap off on average, which passed our mark. It missed on 3d metals on a site and in Ge. On 105 measured levels HSE06 was 13% of the gap off on average, which passed our mark. It missed on 3d metals on a site, on interstitials and in Ge. On 98 measured levels DD-RSH-CAM was 16% of the gap off on average, which passed our mark. It missed on 3d metals on a site, on interstitials, in Ge, on single acceptors, on interstitial hydrogen and on 3d metals. The tests of the method as it's run here weren't blind: the calculation, and our rules for which values count, were refined after results on those cases had been seen, though nothing was fitted to them. In earlier blind tests against measurement, all three passed our mark on hydrogen and missed it on single donors, and r²SCAN passed it on 3d metals and missed it on single acceptors. A level in the gap is never negative, so the tally of signs says nothing here."], "members": [{"member": "H", "note": "It is (+1/−1) in r²SCAN+rVV10. It isn't settled in HSE06 and DD-RSH-CAM.", "r²SCAN+rVV10": 0.21}, {"member": "B", "note": "None was found in HSE06 and DD-RSH-CAM. None is counted, though there may be one, in r²SCAN+rVV10."}, {"member": "C", "note": "None is counted, though there may be one, in each method."}, {"member": "N", "note": "None was found in each method."}, {"member": "O", "note": "None was found in each method."}, {"member": "F", "note": "It is (+1/−1) in each method.", "r²SCAN+rVV10": 0.19, "HSE06": 0.19, "DD-RSH-CAM": 0.1}, {"member": "Si", "note": "None is counted, though there may be one, in each method."}, {"member": "P", "note": "None was found in each method."}, {"member": "S", "note": "None was found in each method."}, {"member": "Cl", "note": "A hydrogen-like model gives it in each method.", "r²SCAN+rVV10": 0.0, "HSE06": 0.0, "DD-RSH-CAM": 0.0}, {"member": "Ge", "note": "None is counted, though there may be one, in each method."}, {"member": "As", "note": "None was found in each method."}, {"member": "Se", "note": "None was found in each method."}, {"member": "Br", "note": "A hydrogen-like model gives it in each method.", "r²SCAN+rVV10": 0.0, "HSE06": 0.0, "DD-RSH-CAM": 0.0}, {"member": "Sn", "note": "None is counted, though there may be one, in each method."}, {"member": "I", "note": "A hydrogen-like model gives it in each method.", "r²SCAN+rVV10": 0.0, "HSE06": 0.0, "DD-RSH-CAM": 0.0}, {"member": "Bi", "note": "None was found in each method."}], "agreement": {"margin": 0.05, "all methods": {"on_each_member's_sign": {"agree": 1, "disagree": 0, "too_close_to_tell": 3}, "on_each_pair's_order": {"agree": 3, "disagree": 0, "too_close_to_tell": 3}}, "HSE06 against r²SCAN+rVV10": {"on_each_member's_sign": {"agree": 1, "disagree": 0, "too_close_to_tell": 3}, "on_each_pair's_order": {"agree": 3, "disagree": 0, "too_close_to_tell": 3}, "mean_difference": 0.0, "mean_absolute_difference_as_percent_of_the_mean_size": null, "mean_absolute_difference_in_changes_between_members_as_percent_of_their_mean_size": 0.0}, "DD-RSH-CAM against r²SCAN+rVV10": {"on_each_member's_sign": {"agree": 1, "disagree": 0, "too_close_to_tell": 3}, "on_each_pair's_order": {"agree": 3, "disagree": 0, "too_close_to_tell": 3}, "mean_difference": -0.0225, "mean_absolute_difference_as_percent_of_the_mean_size": null, "mean_absolute_difference_in_changes_between_members_as_percent_of_their_mean_size": 47.4}}}, {"quantity": "the acceptor level, at which it turns negative, in eV above the valence-band top", "methods_and_checks": ["Each member is one guest atom in a supercell at one k-point, corrected for the cell's size, and usually by a larger cell in r²SCAN, which in narrow gaps has four. With VASP its structures were searched for in PBEsol and relaxed in r²SCAN, with rVV10 where that is named. The hybrids HSE06 and DD-RSH-CAM, in our DFT code, start mainly from those and from each other's, and r²SCAN's levels are set against HSE06's band edges, so the three aren't independent. Spin–orbit coupling is left out. Where an element has several sites, members may be on different ones. A value that isn't settled is left out, and the members' own records have further doubts. On 104 measured levels r²SCAN was 14% of the gap off on average, which passed our mark. It missed on 3d metals on a site and in Ge. On 105 measured levels HSE06 was 13% of the gap off on average, which passed our mark. It missed on 3d metals on a site, on interstitials and in Ge. On 98 measured levels DD-RSH-CAM was 16% of the gap off on average, which passed our mark. It missed on 3d metals on a site, on interstitials, in Ge, on single acceptors, on interstitial hydrogen and on 3d metals. The tests of the method as it's run here weren't blind: the calculation, and our rules for which values count, were refined after results on those cases had been seen, though nothing was fitted to them. In earlier blind tests against measurement, all three passed our mark on hydrogen and missed it on single donors, and r²SCAN passed it on 3d metals and missed it on single acceptors. A level in the gap is never negative, so the tally of signs says nothing here."], "members": [{"member": "H", "note": "It is (+1/−1) in r²SCAN+rVV10. It isn't settled in HSE06 and DD-RSH-CAM.", "r²SCAN+rVV10": 0.22}, {"member": "B", "note": "A hydrogen-like model gives it in each method.", "r²SCAN+rVV10": 0.0, "HSE06": 0.0, "DD-RSH-CAM": 0.0}, {"member": "C", "note": "A hydrogen-like model gives it in each method.", "r²SCAN+rVV10": 0.0, "HSE06": 0.0, "DD-RSH-CAM": 0.0}, {"member": "N", "note": "A hydrogen-like model gives it in each method.", "r²SCAN+rVV10": 0.0, "HSE06": 0.0, "DD-RSH-CAM": 0.0}, {"member": "O", "note": "None was found in each method."}, {"member": "F", "note": "It is (+1/−1) in each method.", "r²SCAN+rVV10": 0.24, "HSE06": 0.28, "DD-RSH-CAM": 0.18}, {"member": "Si", "note": "A hydrogen-like model gives it in each method.", "r²SCAN+rVV10": 0.0, "HSE06": 0.0, "DD-RSH-CAM": 0.0}, {"member": "P", "note": "A hydrogen-like model gives it in each method.", "r²SCAN+rVV10": 0.0, "HSE06": 0.0, "DD-RSH-CAM": 0.0}, {"member": "S", "note": "None was found in each method."}, {"member": "Cl", "note": "None was found in each method."}, {"member": "Ge", "note": "A hydrogen-like model gives it in each method.", "r²SCAN+rVV10": 0.0, "HSE06": 0.0, "DD-RSH-CAM": 0.0}, {"member": "As", "note": "A hydrogen-like model gives it in each method.", "r²SCAN+rVV10": 0.0, "HSE06": 0.0, "DD-RSH-CAM": 0.0}, {"member": "Se", "note": "None was found in each method."}, {"member": "Br", "note": "None was found in each method."}, {"member": "Sn", "note": "A hydrogen-like model gives it in r²SCAN+rVV10 and DD-RSH-CAM. A spread carrier makes it less sure in HSE06.", "r²SCAN+rVV10": 0.0, "HSE06": 0.0, "DD-RSH-CAM": 0.0}, {"member": "I", "note": "None is counted, though there may be one, in each method."}, {"member": "Bi", "note": "A hydrogen-like model gives it in each method.", "r²SCAN+rVV10": 0.0, "HSE06": 0.0, "DD-RSH-CAM": 0.0}], "agreement": {"margin": 0.05, "all methods": {"on_each_member's_sign": {"agree": 1, "disagree": 0, "too_close_to_tell": 9}, "on_each_pair's_order": {"agree": 9, "disagree": 0, "too_close_to_tell": 36}}, "HSE06 against r²SCAN+rVV10": {"on_each_member's_sign": {"agree": 1, "disagree": 0, "too_close_to_tell": 9}, "on_each_pair's_order": {"agree": 9, "disagree": 0, "too_close_to_tell": 36}, "mean_difference": 0.004, "mean_absolute_difference_as_percent_of_the_mean_size": null, "mean_absolute_difference_in_changes_between_members_as_percent_of_their_mean_size": null}, "DD-RSH-CAM against r²SCAN+rVV10": {"on_each_member's_sign": {"agree": 1, "disagree": 0, "too_close_to_tell": 9}, "on_each_pair's_order": {"agree": 9, "disagree": 0, "too_close_to_tell": 36}, "mean_difference": -0.006, "mean_absolute_difference_as_percent_of_the_mean_size": null, "mean_absolute_difference_in_changes_between_members_as_percent_of_their_mean_size": null}}}, {"quantity": "formation energy from the elements at 0 K, with the Fermi level in mid-gap, in eV", "methods_and_checks": ["The guest comes from its element at 0 K, and any atom that it replaces returns to its own, so no compound limits their chemical potentials. The Fermi level is in the middle of HSE06's gap, and each method has its own lowest charge there. The elements have r²SCAN's structures and magnetic orders in each method, but for weak moments and moves worth under 0.05 eV, and any change that r²SCAN found in a larger supercell is added in each. Unless it's noted otherwise, the r²SCAN and rev-vdW-DF2 values are VASP's, shifted by our DFT code's difference from it on single points in r²SCAN. The HSE06 value comes from the same code and supercells as its levels, with no dispersion forces. The rev-vdW-DF2 value comes from single points in VASP on r²SCAN's structures and spins, at each charge within 0.5 eV of the lowest in r²SCAN. HSE06's and rev-vdW-DF2's formation energies haven't been checked against measurements."], "members": [{"member": "H", "note": "The charge in mid-gap is +1 in r²SCAN+rVV10, −1 in rev-vdW-DF2.", "r²SCAN+rVV10": 1.66, "rev-vdW-DF2": 1.64}, {"member": "B", "r²SCAN+rVV10": 2.66, "HSE06": 2.47, "rev-vdW-DF2": 2.76}, {"member": "C", "r²SCAN+rVV10": 3.64, "HSE06": 3.71, "rev-vdW-DF2": 3.47}, {"member": "N", "r²SCAN+rVV10": 1.98, "HSE06": 2.17, "rev-vdW-DF2": 1.83}, {"member": "O", "r²SCAN+rVV10": -0.8, "HSE06": -0.73, "rev-vdW-DF2": -0.88}, {"member": "F", "r²SCAN+rVV10": -1.89, "HSE06": -1.89, "rev-vdW-DF2": -1.82}, {"member": "Si", "r²SCAN+rVV10": 1.32, "HSE06": 1.3, "rev-vdW-DF2": 1.21}, {"member": "P", "r²SCAN+rVV10": 0.63, "HSE06": 0.62, "rev-vdW-DF2": 0.53}, {"member": "S", "r²SCAN+rVV10": 0.05, "HSE06": 0.11, "rev-vdW-DF2": -0.05}, {"member": "Cl", "r²SCAN+rVV10": -0.84, "HSE06": -0.61, "rev-vdW-DF2": -0.79}, {"member": "Ge", "r²SCAN+rVV10": 0.91, "HSE06": 0.86, "rev-vdW-DF2": 0.62}, {"member": "As", "r²SCAN+rVV10": 0.31, "HSE06": 0.31, "rev-vdW-DF2": 0.23}, {"member": "Se", "r²SCAN+rVV10": -0.21, "HSE06": -0.17, "rev-vdW-DF2": -0.21}, {"member": "Br", "r²SCAN+rVV10": -0.38, "HSE06": -0.37, "rev-vdW-DF2": -0.34}, {"member": "Sn", "r²SCAN+rVV10": 0.58, "HSE06": 0.56, "rev-vdW-DF2": 0.39}, {"member": "I", "r²SCAN+rVV10": 0.08, "HSE06": 0.06, "rev-vdW-DF2": 0.1}, {"member": "Bi", "r²SCAN+rVV10": 0.21, "HSE06": 0.17, "rev-vdW-DF2": 0.17}], "agreement": {"margin": 0.1, "all methods": {"on_each_member's_sign": {"agree": 15, "disagree": 0, "too_close_to_tell": 2}, "on_each_pair's_order": {"agree": 129, "disagree": 0, "too_close_to_tell": 7}}, "rev-vdW-DF2 against r²SCAN+rVV10": {"on_each_member's_sign": {"agree": 15, "disagree": 0, "too_close_to_tell": 2}, "on_each_pair's_order": {"agree": 130, "disagree": 0, "too_close_to_tell": 6}, "mean_difference": -0.0618, "mean_absolute_difference_as_percent_of_the_mean_size": 8.9, "mean_absolute_difference_in_changes_between_members_as_percent_of_their_mean_size": 7.8}, "HSE06 against r²SCAN+rVV10": {"on_each_member's_sign": {"agree": 14, "disagree": 0, "too_close_to_tell": 2}, "on_each_pair's_order": {"agree": 115, "disagree": 0, "too_close_to_tell": 5}, "mean_difference": 0.02, "mean_absolute_difference_as_percent_of_the_mean_size": 6.2, "mean_absolute_difference_in_changes_between_members_as_percent_of_their_mean_size": 6.6}}}, {"quantity": "its charge with the Fermi level in mid-gap", "methods_and_checks": ["Each member is one guest atom in a supercell at one k-point, corrected for the cell's size, and usually by a larger cell in r²SCAN, which in narrow gaps has four. With VASP its structures were searched for in PBEsol and relaxed in r²SCAN, with rVV10 where that is named. The hybrids HSE06 and DD-RSH-CAM, in our DFT code, start mainly from those and from each other's, and r²SCAN's levels are set against HSE06's band edges, so the three aren't independent. Spin–orbit coupling is left out. Where an element has several sites, members may be on different ones. A value that isn't settled is left out, and the members' own records have further doubts. On 104 measured levels r²SCAN was 14% of the gap off on average, which passed our mark. It missed on 3d metals on a site and in Ge. On 105 measured levels HSE06 was 13% of the gap off on average, which passed our mark. It missed on 3d metals on a site, on interstitials and in Ge. On 98 measured levels DD-RSH-CAM was 16% of the gap off on average, which passed our mark. It missed on 3d metals on a site, on interstitials, in Ge, on single acceptors, on interstitial hydrogen and on 3d metals. The tests of the method as it's run here weren't blind: the calculation, and our rules for which values count, were refined after results on those cases had been seen, though nothing was fitted to them. In earlier blind tests against measurement, all three passed our mark on hydrogen and missed it on single donors, and r²SCAN passed it on 3d metals and missed it on single acceptors. In the tallies, a charge of 0 or two equal charges count as too close to tell."], "members": [{"member": "H", "r²SCAN+rVV10": 1.0}, {"member": "B", "r²SCAN+rVV10": -1.0, "HSE06": -1.0, "DD-RSH-CAM": -1.0}, {"member": "C", "r²SCAN+rVV10": -2.0, "HSE06": -2.0, "DD-RSH-CAM": -2.0}, {"member": "N", "r²SCAN+rVV10": -1.0, "HSE06": -1.0, "DD-RSH-CAM": -1.0}, {"member": "O", "r²SCAN+rVV10": 0.0, "HSE06": 0.0, "DD-RSH-CAM": 0.0}, {"member": "F", "r²SCAN+rVV10": 1.0, "HSE06": 1.0, "DD-RSH-CAM": 1.0}, {"member": "Si", "r²SCAN+rVV10": -2.0, "HSE06": -2.0, "DD-RSH-CAM": -2.0}, {"member": "P", "r²SCAN+rVV10": -1.0, "HSE06": -1.0, "DD-RSH-CAM": -1.0}, {"member": "S", "r²SCAN+rVV10": 0.0, "HSE06": 0.0, "DD-RSH-CAM": 0.0}, {"member": "Cl", "r²SCAN+rVV10": 1.0, "HSE06": 1.0, "DD-RSH-CAM": 1.0}, {"member": "Ge", "r²SCAN+rVV10": -2.0, "HSE06": -2.0, "DD-RSH-CAM": -2.0}, {"member": "As", "r²SCAN+rVV10": -1.0, "HSE06": -1.0, "DD-RSH-CAM": -1.0}, {"member": "Se", "r²SCAN+rVV10": 0.0, "HSE06": 0.0, "DD-RSH-CAM": 0.0}, {"member": "Br", "r²SCAN+rVV10": 1.0, "HSE06": 1.0, "DD-RSH-CAM": 1.0}, {"member": "Sn", "r²SCAN+rVV10": -2.0, "HSE06": -2.0, "DD-RSH-CAM": -2.0}, {"member": "I", "r²SCAN+rVV10": 1.0, "HSE06": 1.0, "DD-RSH-CAM": 1.0}, {"member": "Bi", "r²SCAN+rVV10": -1.0, "HSE06": -1.0, "DD-RSH-CAM": -1.0}], "agreement": {"all methods": {"on_each_member's_sign": {"agree": 13, "disagree": 0, "too_close_to_tell": 3}, "on_each_pair's_order": {"agree": 95, "disagree": 0, "too_close_to_tell": 25}}, "HSE06 against r²SCAN+rVV10": {"on_each_member's_sign": {"agree": 13, "disagree": 0, "too_close_to_tell": 3}, "on_each_pair's_order": {"agree": 95, "disagree": 0, "too_close_to_tell": 25}, "mean_difference": 0.0, "mean_absolute_difference_as_percent_of_the_mean_size": 0.0, "mean_absolute_difference_in_changes_between_members_as_percent_of_their_mean_size": 0.0}, "DD-RSH-CAM against r²SCAN+rVV10": {"on_each_member's_sign": {"agree": 13, "disagree": 0, "too_close_to_tell": 3}, "on_each_pair's_order": {"agree": 95, "disagree": 0, "too_close_to_tell": 25}, "mean_difference": 0.0, "mean_absolute_difference_as_percent_of_the_mean_size": 0.0, "mean_absolute_difference_in_changes_between_members_as_percent_of_their_mean_size": 0.0}}}, {"quantity": "the distance from the guest to its nearest atom at that charge, in Å", "methods_and_checks": ["It is VASP's, in the first supercell, after a search in PBEsol, and wasn't checked against measurement. Each functional relaxes from the last one's structure, and stops once it's predicted to gain under 8 meV more (16 in r²SCAN, after its first step), so distances may be a few hundredths of an Å off its own minimum, or still the last one's."], "members": [{"member": "H", "r²SCAN+rVV10": 1.79}, {"member": "B", "r²SCAN+rVV10": 2.31}, {"member": "C", "r²SCAN+rVV10": 2.13}, {"member": "N", "r²SCAN+rVV10": 2.13}, {"member": "O", "r²SCAN+rVV10": 2.04}, {"member": "F", "r²SCAN+rVV10": 2.25}, {"member": "Si", "r²SCAN+rVV10": 2.83}, {"member": "P", "r²SCAN+rVV10": 2.62}, {"member": "S", "r²SCAN+rVV10": 2.67}, {"member": "Cl", "r²SCAN+rVV10": 3.18}, {"member": "Ge", "r²SCAN+rVV10": 2.77}, {"member": "As", "r²SCAN+rVV10": 2.73}, {"member": "Se", "r²SCAN+rVV10": 3.06}, {"member": "Br", "r²SCAN+rVV10": 3.23}, {"member": "Sn", "r²SCAN+rVV10": 2.96}, {"member": "I", "r²SCAN+rVV10": 3.2}, {"member": "Bi", "r²SCAN+rVV10": 3.01}]}]}